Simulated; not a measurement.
{"formula": "Au3AlSn", "space_group": "C2/m", "property": "optical response and colour of a metal", "method": {"name": "r²SCAN", "program": "dft", "known_error": "In our tests on 21 metals, its reflectance near 633 nm missed the measured one by 4 percentage points in the median, but by 19 to 28 in copper, TiN and AuAl₂, and in an earlier test by 38 in VN."}, "notes": ["The spectrum is that of independent particles, without local fields or spin–orbit coupling. The free electrons' damping isn't calculated, but taken as 0.1 eV. The transitions between bands are smeared by 0.1 eV, and their lifetimes, which would smooth peaks and dips, are left out.", "A reflectance is a flat surface's at normal incidence, and the colour is that of its mirror reflection in daylight. They and ε are means over polarisations. The film is free-standing and has that mean ε, and the sunlight is AM1.5G. The sphere is far smaller than the wavelength, and a value for a range is a mean over photon energy.", "r²SCAN puts the filled d bands of Au too high, so any transitions from them begin too low, in a true metal by some tenths of an eV.", "The lowest plasmon is taken as the first energy at which ε₁ rises through zero with an ε₂ under 2, or under 5 if that zero is sharp. The strongest peak of energy loss can lie far higher. Over 8 eV ε₁ often grazes zero, so the plasmon can be many eV wide, and another zero could have counted. Its energy hasn't been tested against measurement."], "structure": {"cell": {"a": 15.654, "b": 4.043, "c": 6.78, "beta": 98.95}, "sites": [["Au", "4i", 0.0282, 0, 0.3129], ["Au", "4i", 0.1591, 0, 0.6655], ["Au", "4i", 0.315, 0, 0.0205], ["Al", "4i", 0.0877, 0, 0.9884], ["Sn", "4i", 0.3374, 0, 0.6199]], "relaxed_in": "r²SCAN", "starting_structure": "a calculated one from the Alexandria database"}, "values": {"unscreened_plasma_energy_of_free_electrons_eV": 5.56, "least_unscreened_plasma_energy_over_polarisations_eV": 4.8, "polarisation_of_plasmon_and_onset": "in the direction in which the crystal conducts best", "lowest_plasmon_eV": 10.6, "interband_onset_eV": null, "reflectance_percent": {"450 nm": 66, "550 nm": 73, "633 nm": 75, "650 nm": 76}, "permittivity_at_633_nm": {"ε1": -18, "ε2": 18}, "interband_ε2": {"0.5 eV": 110, "0.75 eV": 74, "1 eV": 51, "1.25 eV": 37, "1.5 eV": 29, "2 eV": 16, "3 eV": 8.4, "5 eV": 4.3}, "plasmonic_quality_−ε1/ε2_at_633_nm": 1.0, "colour_CIELAB": {"L*": 88, "a*": -1, "b*": 5, "C*": 5}, "sunlight_absorbed_by_an_opaque_piece_percent": 25, "daylight_through_a_10_nm_film_percent": 25, "width_of_hyperbolic_range_eV": 0.0, "absorption_of_a_small_sphere_in_water_um2_per_um3": {"400 to 700 nm": 17, "700 to 1350 nm": 2.8}, "mean_interband_ε2_from_800_to_2500_nm": 56}, "ground_state": {"method": "r²SCAN", "program": "dft", "energy_above_hull_meV_per_atom": 78, "magnetic_order": "none"}, "notes_on_the_results": {"notes": ["The free electrons' plasma energy is 5.56 eV (6.0 at 7° from c, 5.8 along b and 4.8 nearly perpendicular to the bc plane). The plasmon is given for light polarised in the direction in which the crystal conducts best. With the transitions between bands, the lowest plasmon lies at 10.60 eV, where that polarisation's ε₁ rises through zero and ε₂, with the free electrons' part, is 1.8.", "For light polarised in the direction in which the crystal conducts best, the ε₂ of the transitions between bands is already over 1 at 0.3 eV, the lowest energy that is looked at, so no onset is given. A clear window, in which it stays under 1 just above the plasmon, is looked for only where the plasmon lies under 5 eV.", "At 633 nm, depending on the polarisation, the reflectance runs from 72 to 79%, a contrast of 7 points.", "The absorption of a small sphere of it in water has no strong, clear peak between 0.5 and 5 eV, but rises to 115 μm² per μm³ by 5 eV. The sphere's plasmon needs ε₁ near −3.5 and a small ε₂."]}, "run_times": {"this_property": ["r²SCAN single point with independent-particle optics (10 atoms, 288 k-points, 144-point k-mesh for the optics, 138 bands, k·p interpolation between the k-points): 40 s on 16 vCPUs (AMD EPYC)."]}}